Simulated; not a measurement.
{"formula": "SrLaMnTaO6", "space_group": "Pc", "property": "lattice thermal conductivity", "of": {"temperature_K": 600}, "method": {"name": "the phonons' Boltzmann equation with three-phonon, four-phonon and isotope scattering but none by spins, and wave-like tunnelling between branches, on forces from r²SCAN+U", "program": "The DFT code, phono3py 4.13 and FourPhonon 1.3, with our own scripts for the force constants", "known_error": "In our test of r²SCAN near 300 K on 7 crystals with such strongly damped phonons, it was typically a factor of 1.4 from the measured value, and mostly too low. None of those was a metal or a magnet, or held hydrogen."}, "notes": ["The crystal is taken as perfectly ordered, and any mixing of its elements on one kind of site, as in a solid solution, would usually lower the conductivity, and greatly if their masses differ widely.", "The conductivity is a mean over directions, for the perfect lattice as it is at 0 K, whether or not that survives to this temperature.", "The force constants were fitted to the forces in 70 randomly displaced supercells, with Born charges found by perturbation theory with PBEsol+U, on the crystal as relaxed in that, with a U of 3.9 eV on Mn.", "The strongest bonds set the cubic forces' share, which says little of a loosely held atom.", "The carriers' medians are weighted by the heat that each mode carries, and that of the free path needn't be the product of the other two. These medians follow whichever modes still carry the heat, so more scattering can raise them.", "Branches are counted from the lowest at each wavevector.", "The phonons' mesh has 315 wavevectors, and a listed mode's share of the heat is that of all its equivalent wavevectors together. The modes nearest Γ also stand for the longer waves that the mesh misses, so their shares, and those of the lowest frequencies, depend on the mesh.", "Tunnelling between branches is in the conductivity, and is left out of the shares of the heat and of the medians.", "The heat capacity and the diffusivity too are the vibrations' alone.", "Wavevectors q are in the reciprocal axes of the conventional cell.", "The values leave out spin–orbit coupling.", "The remaining notes are on the crystal's structure and ground state.", "In our tests on oxides of divalent Mn or Ni, the gap in r²SCAN with a U was mostly too narrow, by up to 1.8 eV.", "r²SCAN+U can choose the wrong magnetic order, or give one to a crystal that really has none."], "caution": "Some of these results are doubtful; see the notes after them.", "structure": {"cell": {"a": 5.681, "b": 5.791, "c": 9.863, "beta": 125.13}, "sites": [["Sr", "2a", 0, 0.2137, 0], ["La", "2a", 0.4795, 0.2973, 0.4973], ["Mn", "2a", 0.2414, 0.2455, 0.7498], ["Ta", "2a", 0.7424, 0.2467, 0.2502], ["O", "2a", 0.0751, 0.0564, 0.2978], ["O", "2a", 0.4303, 0.4508, 0.2131], ["O", "2a", 0.5089, 0.038, 0.7021], ["O", "2a", 0.5799, 0.2793, 0.0124], ["O", "2a", 0.8865, 0.2251, 0.4894], ["O", "2a", 0.9933, 0.48, 0.7975]], "relaxed_in": "r²SCAN+U (U = 1.7 eV on Mn)", "starting_structure": "a calculated one from the Materials Project"}, "values": {"conductivity_W_per_m_K": 1.8, "conductivity_by_axis_W_per_m_K": {"a": 1.8, "b": 1.6, "c": 1.9}, "principal_conductivities_W_per_m_K": [1.6, 1.8, 1.9], "isotopically_pure_conductivity_W_per_m_K": 1.8, "conductivity_in_100_nm_grains_W_per_m_K": 1.6, "conductivity_by_axis_within_one_100_nm_grain_W_per_m_K": {"a": 1.6, "b": 1.4, "c": 1.6}, "frequency_below_which_heat_is_carried_in_100_nm_grains_cm-1": {"50%": 55, "90%": 222}, "percent_of_heat_by_the_lowest_three_branches_in_100_nm_grains": 72, "lattice_thermal_diffusivity_mm2_per_s": 0.61, "isochoric_heat_capacity_MJ_per_m3_K": 2.95, "heat_carriers": {"median_free_path_nm": 17, "median_speed_km_per_s": 2.8, "median_lifetime_ps": 4.9, "percent_of_heat_capacity_that_carries_half_the_heat": 0.31}, "frequency_below_which_heat_is_carried_cm-1": {"50%": 48, "90%": 160}, "percent_of_heat_by_frequency_cm-1": {"0 to 50": 52, "50 to 100": 31, "100 to 150": 6, "150 to 200": 2, "200 to 250": 1, "250 to 300": 1, "300 to 350": 1, "over 350": 4}, "percent_of_heat_by_branch": {"1": 21, "2": 27, "3": 29, "4": 2, "5": 3, "6": 1, "7 to 60": 18}, "modes_that_carry_the_most_heat": [{"branch": 3, "at": "q = (1/9, 0, 0)", "equivalent_wavevectors": 2, "frequency_cm-1": 48, "speed_km_per_s": 5.8, "lifetime_ps": 11, "percent_of_heat": 5.7}, {"branch": 3, "at": "q = (1/9, 0, −1/5)", "equivalent_wavevectors": 2, "frequency_cm-1": 44, "speed_km_per_s": 5.7, "lifetime_ps": 11, "percent_of_heat": 4.8}, {"branch": 3, "at": "q = (0, 1/7, 1/5)", "equivalent_wavevectors": 4, "frequency_cm-1": 67, "speed_km_per_s": 5.1, "lifetime_ps": 5.0, "percent_of_heat": 3.5}, {"branch": 3, "at": "q = (0, 1/7, 0)", "equivalent_wavevectors": 2, "frequency_cm-1": 44, "speed_km_per_s": 4.9, "lifetime_ps": 8.0, "percent_of_heat": 3.4}, {"branch": 2, "at": "q = (0, 1/7, 0)", "equivalent_wavevectors": 2, "frequency_cm-1": 28, "speed_km_per_s": 3.3, "lifetime_ps": 16, "percent_of_heat": 3.1}, {"branch": 3, "at": "q = (0, 0, 1/5)", "equivalent_wavevectors": 2, "frequency_cm-1": 47, "speed_km_per_s": 5.5, "lifetime_ps": 6.6, "percent_of_heat": 3.0}, {"branch": 3, "at": "q = (1/9, 1/7, −1/5)", "equivalent_wavevectors": 4, "frequency_cm-1": 62, "speed_km_per_s": 5.1, "lifetime_ps": 4.2, "percent_of_heat": 3.0}, {"branch": 3, "at": "q = (1/9, 1/7, 0)", "equivalent_wavevectors": 4, "frequency_cm-1": 64, "speed_km_per_s": 4.9, "lifetime_ps": 4.4, "percent_of_heat": 2.9}], "heat_capacity_weighted_anharmonic_linewidth_percent_of_frequency": 7.2, "cubic_forces_at_classical_thermal_displacements_percent_of_harmonic": 21, "four_phonon_percent_of_heat_carrying_phonons_scattering": 13, "tunnelling_percent_of_conductivity": 36}, "ground_state": {"method": "r²SCAN+U", "program": "dft", "energy_above_hull_meV_per_atom": 0, "magnetic_order": "antiferromagnetic"}, "notes_on_the_results": {"notes": ["The direction of the lowest principal value lies along b.", "The forces are those of the antiferromagnetic state that was calculated, at 0 K. Its spins then have less symmetry than the crystal, so the fit averages the force constants over their domains, and misses the harmonic forces by 0.3%. Heat that the spins carry is left out, and so is their scattering of phonons. That scattering would lower the lattice's part, above all where the spins are disordered. In our test at 300 K, MnF₂, MnO and MnTe, and NiO and Fe₂O₃ with a U, came out at 0.7 to 1.4 times their measured conductivities, but Cr₂O₃ at 3.4 times.", "The conductivity would be 10% higher without four-phonon scattering, and unchanged in the relaxation-time approximation.", "Our own correction for the longest sound waves, which phono3py's mesh samples poorly, gives 13% of the conductivity.", "The grains' walls are taken to scatter every phonon. The conductivity in grains includes 0.65 W/(m K) of tunnelling, which was calculated again with the walls' scattering added to the modes' widths. The values by axis within one grain include tunnelling.", "Tunnelling isn't calculated again for the mean values without four-phonon scattering and with one isotope of each element, but is held at 0.65 W/(m K).", "By the fitted force constants, the lowest optical mode at Γ is 77 cm⁻¹, with 39% of its kinetic energy on Ta, 31% on La, 19% on Sr and 11% on O; and the lowest mode of the waves that double the cell, at q = (0, 0, 1/2), is 61 cm⁻¹, moving the atoms mostly along a, with 35% of its kinetic energy on Ta, 29% on La, 15% on Sr and 14% on O. A mode can be low because its atoms are heavy, so these shares needn't show which atom is held most loosely.", "At 600 K its phonons are strongly damped. Heat then also shifts their frequencies, which is left out, and can change the value by a third or more.", "A separate calculation of its harmonic spectrum, by frozen waves, found no imaginary mode at its own wavevectors."]}, "run_times": {"this_property": ["Drawing of randomly displaced supercells: 5 s on 4 vCPUs (Intel Xeon).", "r²SCAN+U single point, 74 runs (spin-polarised): from 24 s (120 atoms, 4 k-points) to 2.6 min (200 atoms, 4 k-points) on 16 vCPUs, summing to 1.7 h.", "PBEsol+U single point, 2 runs (40 atoms, spin-polarised): 24 s (16 k-points) and 78 s (80 k-points) on 16 vCPUs (AMD EPYC).", "PBEsol+U relaxation (40 atoms, 16 k-points, spin-polarised, 6 steps): 41 s on 16 vCPUs (AMD EPYC).", "PBEsol+U single point with band energies, 2 runs (40 atoms, 80 k-points, spin-polarised): 2.5 min (bands at 43 k-points) and 3.4 min (bands at 107 k-points) on 16 vCPUs.", "PBEsol+U DFPT permittivity and Born charges with their ground state (40 atoms, 16 k-points, further k-points of its own for the field's response, spin-polarised): 4.3 min on 16 vCPUs (AMD EPYC).", "phono3py and FourPhonon, phonon Boltzmann transport with three-phonon scattering and randomly sampled four-phonon processes, after a fit of force constants to given forces (20 atoms, 315 three-phonon q-points): 13 min on 16 vCPUs (AMD EPYC).", "Together these used 35 vCPU-hours."]}}